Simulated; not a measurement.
{"formula": "C14H13Cl2NO2S", "space_group": "P-1", "property": "electric field gradients and quadrupole couplings", "method": {"name": "r²SCAN+rVV10", "program": "dft", "known_error": "In our tests on 74 crystals, 83 quadrupole couplings of various elements lay typically 10% from the measured ones, and within 25% four times in five, though small ones can be far off."}, "notes": ["The gradients are for atoms at rest. Vzz is the tensor's principal value of largest size. A coupling is the size of eQVzz/h, for the isotope's tabulated quadrupole moment Q (Stone, IAEA, INDC(NDS)-0833, 2021). A site's number counts its element's sites in the structure's order.", "Our tests had no ²H, and no ¹⁴N in a molecule. Where water or a CH₃, NH₃ or NH₄ group turns, a measured coupling is an average, and can be far smaller.", "The remaining notes are on the crystal's structure and ground state.", "In a crystal of molecules, the gap in r²SCAN+rVV10 was typically 35 to 45% narrower than by G₀W₀ in our tests."], "values": {"sites": {"C1": {"Vzz_1e21_V_per_m2": 2.78, "asymmetry": 0.21}, "C2": {"Vzz_1e21_V_per_m2": 2.28, "asymmetry": 0.39}, "C3": {"Vzz_1e21_V_per_m2": -3.46, "asymmetry": 0.71}, "C4": {"Vzz_1e21_V_per_m2": 2.57, "asymmetry": 0.27}, "C5": {"Vzz_1e21_V_per_m2": -2.27, "asymmetry": 0.39}, "C6": {"Vzz_1e21_V_per_m2": 1.05, "asymmetry": 0.4}, "C7": {"Vzz_1e21_V_per_m2": -3.12, "asymmetry": 0.8}, "C8": {"Vzz_1e21_V_per_m2": 0.72, "asymmetry": 0.53}, "C9": {"Vzz_1e21_V_per_m2": 2.59, "asymmetry": 0.14}, "C10": {"Vzz_1e21_V_per_m2": 3.0, "asymmetry": 0.27}, "C11": {"Vzz_1e21_V_per_m2": 3.53, "asymmetry": 0.24}, "C12": {"Vzz_1e21_V_per_m2": 3.16, "asymmetry": 0.27}, "C13": {"Vzz_1e21_V_per_m2": -1.94, "asymmetry": 0.59}, "C14": {"Vzz_1e21_V_per_m2": 2.49, "asymmetry": 0.2}, "H1": {"Vzz_1e21_V_per_m2": 2.86, "asymmetry": 0.07, "isotope": "2H", "quadrupole_coupling_size_MHz": 0.197, "highest_NQR_line_MHz": 0.152}, "H2": {"Vzz_1e21_V_per_m2": 2.77, "asymmetry": 0.08, "isotope": "2H", "quadrupole_coupling_size_MHz": 0.191, "highest_NQR_line_MHz": 0.147}, "H3": {"Vzz_1e21_V_per_m2": 2.79, "asymmetry": 0.04, "isotope": "2H", "quadrupole_coupling_size_MHz": 0.193, "highest_NQR_line_MHz": 0.147}, "H4": {"Vzz_1e21_V_per_m2": 2.82, "asymmetry": 0.04, "isotope": "2H", "quadrupole_coupling_size_MHz": 0.195, "highest_NQR_line_MHz": 0.148}, "H5": {"Vzz_1e21_V_per_m2": 2.8, "asymmetry": 0.05, "isotope": "2H", "quadrupole_coupling_size_MHz": 0.193, "highest_NQR_line_MHz": 0.147}, "H6": {"Vzz_1e21_V_per_m2": 2.78, "asymmetry": 0.04, "isotope": "2H", "quadrupole_coupling_size_MHz": 0.192, "highest_NQR_line_MHz": 0.146}, "H7": {"Vzz_1e21_V_per_m2": 2.87, "asymmetry": 0.07, "isotope": "2H", "quadrupole_coupling_size_MHz": 0.198, "highest_NQR_line_MHz": 0.152}, "H8": {"Vzz_1e21_V_per_m2": 2.87, "asymmetry": 0.08, "isotope": "2H", "quadrupole_coupling_size_MHz": 0.199, "highest_NQR_line_MHz": 0.153}, "H9": {"Vzz_1e21_V_per_m2": 2.78, "asymmetry": 0.03, "isotope": "2H", "quadrupole_coupling_size_MHz": 0.192, "highest_NQR_line_MHz": 0.146}, "H10": {"Vzz_1e21_V_per_m2": 2.78, "asymmetry": 0.04, "isotope": "2H", "quadrupole_coupling_size_MHz": 0.192, "highest_NQR_line_MHz": 0.146}, "H11": {"Vzz_1e21_V_per_m2": 3.17, "asymmetry": 0.18, "isotope": "2H", "quadrupole_coupling_size_MHz": 0.219, "highest_NQR_line_MHz": 0.174}, "H12": {"Vzz_1e21_V_per_m2": 2.86, "asymmetry": 0.06, "isotope": "2H", "quadrupole_coupling_size_MHz": 0.198, "highest_NQR_line_MHz": 0.151}, "H13": {"Vzz_1e21_V_per_m2": 2.83, "asymmetry": 0.08, "isotope": "2H", "quadrupole_coupling_size_MHz": 0.195, "highest_NQR_line_MHz": 0.151}, "O1": {"Vzz_1e21_V_per_m2": 11.6, "asymmetry": 0.22, "isotope": "17O", "quadrupole_coupling_size_MHz": 7.21, "highest_NQR_line_MHz": 2.14}, "O2": {"Vzz_1e21_V_per_m2": 12.0, "asymmetry": 0.17, "isotope": "17O", "quadrupole_coupling_size_MHz": 7.41, "highest_NQR_line_MHz": 2.21}, "N": {"Vzz_1e21_V_per_m2": -9.83, "asymmetry": 0.31, "isotope": "14N", "quadrupole_coupling_size_MHz": 4.86, "highest_NQR_line_MHz": 4.02}, "S": {"Vzz_1e21_V_per_m2": 4.46, "asymmetry": 0.16, "isotope": "33S", "quadrupole_coupling_size_MHz": 7.49, "highest_NQR_line_MHz": 3.76}, "Cl1": {"Vzz_1e21_V_per_m2": 34.8, "asymmetry": 0.14, "Vzz_axis": "towards a neighbouring C", "isotope": "35Cl", "quadrupole_coupling_size_MHz": 68.8, "highest_NQR_line_MHz": 34.5}, "Cl2": {"Vzz_1e21_V_per_m2": 35.7, "asymmetry": 0.13, "Vzz_axis": "towards a neighbouring C", "isotope": "35Cl", "quadrupole_coupling_size_MHz": 70.6, "highest_NQR_line_MHz": 35.4}}}, "structure": {"cell": {"a": 8.069, "b": 8.228, "c": 10.402, "alpha": 86.15, "beta": 88.26, "gamma": 85.66}, "sites": [["C", "2i", 0.0281, 0.2822, 0.0947], ["C", "2i", 0.0639, 0.0316, 0.8339], ["C", "2i", 0.1008, 0.0055, 0.1669], ["C", "2i", 0.1491, 0.1606, 0.1305], ["C", "2i", 0.1393, 0.7488, 0.9046], ["C", "2i", 0.1846, 0.6778, 0.5786], ["C", "2i", 0.183, 0.9073, 0.8688], ["C", "2i", 0.2392, 0.173, 0.5434], ["C", "2i", 0.2879, 0.369, 0.3529], ["C", "2i", 0.3659, 0.6608, 0.6096], ["C", "2i", 0.3521, 0.2681, 0.4554], ["C", "2i", 0.3935, 0.4478, 0.2668], ["C", "2i", 0.4351, 0.5676, 0.7159], ["C", "2i", 0.4767, 0.7424, 0.5273], ["H", "2i", 0.0634, 0.4039, 0.0659], ["H", "2i", 0.0991, 0.1544, 0.8098], ["H", "2i", 0.1091, 0.7386, 0.6527], ["H", "2i", 0.1363, 0.5586, 0.5708], ["H", "2i", 0.1675, 0.7489, 0.4872], ["H", "2i", 0.1462, 0.2545, 0.5902], ["H", "2i", 0.155, 0.3832, 0.3383], ["H", "2i", 0.2787, 0.1857, 0.1277], ["H", "2i", 0.1718, 0.0909, 0.4889], ["H", "2i", 0.3081, 0.1001, 0.6182], ["H", "2i", 0.3637, 0.6592, 0.9817], ["H", "2i", 0.3433, 0.5202, 0.1844], ["H", "2i", 0.4263, 0.8174, 0.4457], ["O", "2i", 0.1633, 0.4262, 0.7923], ["O", "2i", 0.4215, 0.361, 0.9166], ["N", "2i", 0.2596, 0.6217, 0.9421], ["S", "2i", 0.3145, 0.4765, 0.8416], ["Cl", "2i", 0.2507, 0.8511, 0.2112], ["Cl", "2i", 0.3882, 0.9532, 0.8694]], "relaxed_in": "r²SCAN+rVV10", "starting_structure": "a measured one from the Crystallography Open Database"}, "ground_state": {"method": "r²SCAN+rVV10", "program": "dft", "energy_above_hull_meV_per_atom": 249, "magnetic_order": "none"}, "notes_on_the_results": {"notes": ["By Löwdin's projections, Cl1's p orbital along the axis of Vzz holds 1.27 electrons, and the two across it 1.94 each on average; Cl2's p orbital along the axis of Vzz holds 1.26 electrons, and the two across it 1.93 each on average. These counts move charge from anions to cations, so they compare only between sites with like neighbours, and to about 0.03 electron. In our tests such counts followed large changes of a gradient, but not always those of about 10%.", "The remaining notes are on the crystal's structure and ground state.", "Its volume ends 7% smaller than in the measured structure from which it began. The calculation leaves out thermal and zero-point expansion."]}, "run_times": {"this_property": ["r²SCAN+rVV10 single point with electric field gradients (66 atoms, 64 k-points): 29 s on 16 vCPUs (AMD EPYC).", "r²SCAN+rVV10 single point (66 atoms, 64 k-points): 54 s on 16 vCPUs (AMD EPYC).", "Together these used 22 vCPU-minutes."]}}